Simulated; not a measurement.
{"formula": "Ti13Te24", "space_group": "P-1", "property": "relaxed structure and formation energy", "method": {"name": "r²SCAN+rVV10", "program": "dft"}, "notes": ["A learned potential took the relaxation's first steps, and DFT finished it. No distortion of lower symmetry was looked for, except any that an order of spins or orbitals brings, so the crystal may be unstable against one.", "The values with spin–orbit coupling rest on a further run, with no atom moved. All the others leave it out.", "The hull is built from a list of measured and predicted phases of these elements, in the same method. Most of those were relaxed by a learned potential and then loosely by DFT, which in a few left the potential's cell as it was.", "In our tests the cohesive energies of 22 transition metals missed by 0.4 eV per atom on average, and a compound carries its elements' errors in proportion.", "The states at the Fermi level are averaged over about 0.1 eV.", "A label such as Ti1 counts that element's sites, in the structure's order.", "The formation energy is relative to ω-Ti (lower in r²SCAN+rVV10 than its usual form) and trigonal Te.", "Our list of phases has no other structure of this formula, so none was compared."], "values": {"formation_energy_eV_per_atom": -0.839, "energy_above_hull_meV_per_atom": 5, "cohesive_energy_eV_per_atom": 4.19, "band_gap_eV": 0.0, "states_at_fermi_level_per_eV_per_atom": 0.51, "unenhanced_sommerfeld_coefficient_mJ_per_K2_per_mol_of_atoms": 1.21, "density_g_per_cm3": 6.2, "volume_Å3_per_atom": 26.68, "magnetic_order": "none", "list_of_orders": [{"order": "spins opposed in half of the Ti1–Ti1 pairs at 10.06 Å and none at 11.43 Å (0.8 μB on Ti)", "energy_meV_per_magnetic_atom": -10.3}, {"order": "spins opposed in all of the Ti1–Ti1 pairs at 10.06 Å and none at 11.43 Å (0.8 μB on Ti)", "energy_meV_per_magnetic_atom": -6.9}, {"order": "parallel spins (0.7 μB on Ti)", "energy_meV_per_magnetic_atom": 0}, {"order": "no moments", "energy_meV_per_magnetic_atom": 0.0}], "formation_energy_with_spin_orbit_eV_per_atom": -0.834, "band_gap_with_spin_orbit_eV": 0.0, "states_at_fermi_level_with_spin_orbit_per_eV_per_atom": 0.53, "dimensions_of_bonding": 3, "is_polar": false, "nearest_neighbours_Å": {"Ti–Te": 2.73}, "neighbours": {"Ti1": "6 Te at 2.76 Å and 2 Ti at 3.12 Å [TiTe₆ octahedron]", "Ti2, Ti3, Ti4, Ti6, Ti7 and Ti8": "6 Te at 2.73 to 2.83 Å [TiTe₆ octahedron, angles 83 to 95°]", "Ti5": "6 Te (4 at 2.79 and 2 at 2.80 Å) and 1 Ti at 3.12 Å [TiTe₆ octahedron, angles 84 to 93°]", "Te1, Te2, Te5, Te7, Te8, Te9, Te10, Te11 and Te12": "3 Ti at 2.73 to 2.80 Å", "Te3, Te4 and Te6": "4 Ti at 2.76 to 2.83 Å"}, "lowest_mixture_of_other_formulas": [{"formula": "TiTe2", "space_group": "P-3m1", "share_of_atoms": 0.649, "formation_energy_eV_per_atom": -0.83, "structure_is_from": "the Materials Project"}, {"formula": "Ti5Te8", "space_group": "C2/m", "share_of_atoms": 0.351, "formation_energy_eV_per_atom": -0.867, "structure_is_from": "the Materials Project"}], "energy_above_that_mixture_meV_per_atom": 5}, "structure": {"cell": {"a": 10.04, "b": 10.041, "c": 11.442, "alpha": 67.71, "beta": 67.64, "gamma": 82.22}, "sites": [["Ti", "1a", 0, 0, 0], ["Ti", "1c", 0, 0.5, 0], ["Ti", "1d", 0.5, 0, 0], ["Ti", "2i", 0.0015, 0.4997, 0.6616], ["Ti", "2i", 0.2382, 0.2391, 0.8402], ["Ti", "2i", 0.2444, 0.2572, 0.1692], ["Ti", "2i", 0.2455, 0.2537, 0.4983], ["Ti", "2i", 0.4933, 0.0053, 0.3325], ["Te", "2i", 0.0485, 0.7085, 0.7465], ["Te", "2i", 0.0499, 0.7129, 0.4131], ["Te", "2i", 0.0577, 0.7093, 0.0784], ["Te", "2i", 0.2034, 0.0319, 0.0956], ["Te", "2i", 0.2017, 0.039, 0.4192], ["Te", "2i", 0.2047, 0.0297, 0.7485], ["Te", "2i", 0.2937, 0.4571, 0.5855], ["Te", "2i", 0.2939, 0.4569, 0.9128], ["Te", "2i", 0.2957, 0.4638, 0.2486], ["Te", "2i", 0.4591, 0.7864, 0.9194], ["Te", "2i", 0.4603, 0.7882, 0.5813], ["Te", "2i", 0.4626, 0.7889, 0.2505]], "relaxed_in": "r²SCAN+rVV10", "before_relaxation": {"source": "a guess, made by putting other elements into another crystal's structure, and relaxing or resizing it with learned potentials", "space_group": "P-1", "cell": {"a": 10.187, "b": 10.203, "c": 11.535, "alpha": 67.82, "beta": 67.79, "gamma": 81.69}, "sites": [["Ti", "1a", 0, 0, 0], ["Ti", "1c", 0, 0.5, 0], ["Ti", "1d", 0.5, 0, 0], ["Ti", "2i", 0.0005, 0.4998, 0.6601], ["Ti", "2i", 0.2435, 0.242, 0.8373], ["Ti", "2i", 0.2438, 0.259, 0.1701], ["Ti", "2i", 0.2468, 0.2537, 0.4962], ["Ti", "2i", 0.4921, 0.0105, 0.3315], ["Te", "2i", 0.0455, 0.7038, 0.7482], ["Te", "2i", 0.0463, 0.7106, 0.4156], ["Te", "2i", 0.0524, 0.7093, 0.0801], ["Te", "2i", 0.2045, 0.0362, 0.0923], ["Te", "2i", 0.2042, 0.0422, 0.4172], ["Te", "2i", 0.2061, 0.033, 0.7491], ["Te", "2i", 0.2904, 0.4535, 0.5872], ["Te", "2i", 0.2906, 0.4544, 0.9146], ["Te", "2i", 0.294, 0.463, 0.2491], ["Te", "2i", 0.4622, 0.7882, 0.919], ["Te", "2i", 0.462, 0.7915, 0.5788], ["Te", "2i", 0.4642, 0.7936, 0.249]]}}, "notes_on_the_results": {"notes": ["Through its 6 Te, each Ti shares faces with 0 to 2 Ti, edges with 0 to 6 Ti, and corners with 0 to 12 Ti (Ti–Te–Ti 129 to 130°).", "The relaxed crystal is itself among the listed phases, one built by analogy with a form of Ti₁₃S₂₄.", "This is the lowest state found from nine collinear starts. The list's distances and energies, per magnetic atom, are from rougher runs with fewer k-points, on the structure relaxed from parallel spins. With the two compared states relaxed and with the full k-points, this state lies 19.8 meV per magnetic atom below parallel spins. The list leaves out further states, from +0.1 up. The atoms that count as magnetic here are 8% of the Ti."], "on_the_method": {"known_error": "On compounds with a large volume per atom in our tests, it missed measured formation enthalpies by 0.06 eV per atom and volumes by 1.7% on average. Its competing phases and elements may have used any of our builds. Put on one zero, their energies agreed within 0.13 meV per atom in nine of ten, but about one magnetic run in fifty ended in another state."}}, "run_times": {"relaxation_and_ground_state": ["The learned potential PET-MAD, first guess at the structure, which DFT may not use (37 atoms): 13 s on 4 vCPUs (AMD EPYC).", "r²SCAN+rVV10 single point, 23 runs: from 26 s (37 atoms, 45 k-points, light settings) to 9.2 min (37 atoms, 180 k-points, spin-polarised) on 16 vCPUs (AMD EPYC), summing to 70 min.", "r²SCAN+rVV10 relaxation, 4 runs: from 81 s (37 atoms, 45 k-points, 6 steps) to 18 min (74 atoms, 24 k-points, spin-polarised, 9 steps) on 16 vCPUs (AMD EPYC), summing to 42 min.", "r²SCAN+rVV10 single point with band energies (37 atoms, 48 k-points, bands at 179 k-points): 2.5 min on 16 vCPUs (AMD EPYC).", "r²SCAN+rVV10 single point with density of states (37 atoms, 3×3×3 k-mesh, 6×6×6 k-mesh for the density of states): 72 s on 16 vCPUs (AMD EPYC).", "r²SCAN+rVV10+SOC single point with density of states (37 atoms, 3×3×3 k-mesh, 6×6×6 k-mesh for the density of states): 4.7 min on 16 vCPUs (AMD EPYC).", "Together these used 32 vCPU-hours."]}}